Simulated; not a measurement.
{"material": "I4₁md NbAs(001) on Fm-3m Co(100)", "family": "joints between two conductors", "design": {"substrate": "Co Fm-3m", "film": "NbAs", "fit": 1}, "method": "One abrupt interface between two stoichiometric slabs in vacuum, at 0 K, with the film strained to the substrate. Indices are on the axes of each space group's standard setting. Each crystal was relaxed beforehand in r²SCAN+rVV10 in VASP. The learned potential PET-MAD ranked its faces and endings, and with D3 chose the arrangement, and but for magnetic metals and some other magnets set the film's thinning and inner displacements and each slab's far face, which DFT holds as they are. On earlier builds of our DFT code (PAW, 480 eV, dipole correction), r²SCAN+rVV10 first relaxed up to 6 Å on each side of the interface, and the same atoms of each slab alone, for up to three pairs of endings. The reported pair is the one that then had the highest work of separation less the cost of its two cuts, which is the potential's less what the bare slabs gain in DFT. The (001) of NbAs is cut with its metal outermost. Wherever its bare slab's outer plane isn't yet wholly of As, the method starts that slab again with its outer bilayer slid and turned over, so that each Nb lies over an atom of As in the next bilayer, and each As over one of Nb. The film is then joined to the substrate again. PET-MAD, with D3, tries 48 placings of the two relaxed slabs as rigid bodies, and r²SCAN+rVV10 relaxes the best. That cell ends 0.96 J/m² below the first, so it's reported, and its positions from the learned potential are that placing's. In the reported joined cell, NbAs's outer plane is wholly of As. The other bare slab is the search's own, and may not be its lowest.", "check_against_measurements": {"summary": "The works were compared with published values for 30 pairs. The 6 pairs of solid elements, whose values rest on estimated surface energies, were 0.27 J/m² off (root mean square), but the 24 of a metal on a carbide, nitride or boride, mostly measured as liquid drops and then raised by 28% (the median by which the solid metals' calculated surface energies exceed their liquids' measured surface tensions), were 1.3 J/m² too high on average, and their differences hardly beat predicting none (1.15 against 1.26 J/m²). The work functions of 41 faces, nearly all of elements, were 0.31 eV off, and 0.11 eV too low on average. Works between other compounds, and the distance, are unchecked. About a fifth of the library was added after this comparison: most of its magnets, ordered alloys and semimetals, every crystal of over 24 atoms, and those with Pr, Nd or a noble gas.", "properties": {"work of separation": {"bar": "missed, with an error in a change of 1.18 J/m², against a bar of 0.45 and 1.44 for predicting no change", "least_change_taken_as_resolved": "1.45 J/m²"}, "contact potential": {"bar": "missed, with an error in a change of 0.41 eV, against a bar of 0.30 and 0.82 for predicting no change", "least_change_taken_as_resolved": "0.45 eV"}}}, "warnings": ["Nothing tests how far the two crystals would react in time, or whether this interface could be grown. Other faces, endings or oxygen contents can give very different values."], "caution": "Some of these results are doubtful; see the notes after them.", "substrate": {"formula": "Co", "space_group": "Fm-3m", "lattice_lengths_A": [3.502, 3.502, 3.502], "face": "(100)", "cells_in_the_ending": 1, "outer_planes_before_relaxing": "Co, Co at 1.8 Å", "bare_work_function_eV": 4.46}, "film": {"formula": "NbAs", "space_group": "I4_1md", "lattice_lengths_A": [3.454, 3.454, 11.718], "face": "(001)", "cells_in_the_ending": 1, "outer_planes_before_relaxing": "Nb, As at 1.0 Å, Nb at 2.9 Å", "on_the_relaxed_bare_face": "each element's outermost atom lies at a depth of 0.0 Å for As and 1.0 Å for Nb", "note": "The lattice lengths are the unstrained crystal's, and the bare levels the strained film's.", "bare_work_function_eV": 4.5}, "fit": "1 cell of NbAs(001) on 2 of Co(100), with [100] along [001], in 12.3 Å² and 22 atoms; the film is strained by +1.4% and +1.4% in the plane and −1.2% along its normal", "values": {"work_of_separation_J_per_m2": 3.28, "shortest_distance_across_A": 2.38, "contact_potential_eV": 0.04}, "standard_errors": {}, "definitions": {"work_of_separation_J_per_m2": "The energy to part the interface into two relaxed slabs, with the film still strained.", "shortest_distance_across_A": "The shortest distance between an atom of the substrate and one of the film.", "contact_potential_eV": "The film's work function less the substrate's, on the bare faces that join."}, "search": ["the learned potential PET-MAD, with D3's dispersion, relaxed 32 placings, and has a work of separation of 5.54 J/m² for the first joined cell, against its own bare slabs", "NbAs ends, before relaxing and in one cell of its face, in Nb, As at 1.0 Å, Nb at 2.9 Å", "the potential has no spin, and was given Ni in place of Co", "in the search, ferromagnetic Co kept its bulk's structure throughout"], "other_endings": [], "bonding": "shortest distance across 2.38 Å (As–Co, the film's atom first); contacts within 1.17 times their covalent radii and 0.7 Å of both atoms' shortest: As–Co 32.6 per nm² at 2.38 Å, Nb–Co 32.6 per nm² at 3.02–3.03 Å", "structure": {"cell_A": [[2.476, 2.476, 0.0], [-2.476, 2.476, 0.0], [0.0, 0.0, 34.56]], "symbols": "Co Co Co Co Co Co Co Co Co Co Co Co Co Co As Nb As Nb As Nb As Nb", "substrate_atoms": 14, "positions_from_the_learned_potential_A": [[0.0, 0.0, 6.57], [1.24, 1.24, 8.32], [0.0, 0.0, 10.07], [1.24, 1.24, 11.82], [2.48, 2.48, 13.57], [1.24, 1.24, 15.33], [0.0, 0.0, 17.03], [0.0, 2.48, 6.57], [1.24, 3.71, 8.32], [0.0, 2.48, 10.07], [1.24, 3.71, 11.82], [0.0, 2.48, 13.57], [-1.24, 1.24, 15.33], [0.0, 2.48, 17.03], [-1.24, 1.25, 27.99], [1.24, 1.25, 27.09], [0.0, 0.01, 25.09], [0.0, 2.48, 24.14], [1.24, 1.25, 22.22], [-1.24, 1.25, 21.29], [-1.24, 1.25, 18.52], [1.24, 1.25, 19.49]], "relaxed_positions_A": [[0.0, 0.0, 6.57], [1.24, 1.24, 8.32], [0.0, 0.0, 10.07], [1.24, 1.24, 11.82], [2.48, 2.48, 13.55], [1.24, 1.24, 15.34], [-0.0, -0.0, 17.03], [0.0, 2.48, 6.57], [1.24, 3.71, 8.32], [0.0, 2.48, 10.07], [1.24, 3.71, 11.82], [-0.0, 2.48, 13.55], [-1.24, 1.24, 15.3], [-0.0, 2.48, 17.02], [-1.24, 1.24, 28.02], [1.24, 1.24, 27.11], [0.0, -0.0, 25.12], [0.0, 2.47, 24.17], [1.24, 1.24, 22.23], [-1.24, 1.24, 21.34], [-1.24, 1.24, 18.63], [1.24, 1.24, 19.49]], "largest_force_eV_per_A": 0.031}, "notes_on_the_results": {"warnings": ["The joined cell has rearranged, moving an atom of Nb in NbAs by 2.1 Å, and another search could end elsewhere.", "Alone, the slab of NbAs has rearranged, moving an atom of Nb by 2.1 Å, much as in the joined cell. Its bare levels are that slab's, and the work is measured against it.", "The new slab is one more start, and not a search of the face's reconstructions, and the second joined cell is one more placing. A lower joined cell would have a higher work, and could have another line-up and dipole. The comparison with measurements had each search's own bare slabs and joined cell, so it doesn't test a work that is found this way."]}, "run_times": ["structure search with the learned potential PET-MAD and D3 (22 atoms): 66 s on 16 vCPUs (Intel Xeon).", "r²SCAN+rVV10 relaxation of a slab in our DFT code, 3 runs (8 to 22 atoms): 36 to 253 s each on 16 vCPUs (AMD EPYC, Intel Xeon).", "r²SCAN+rVV10 single point of a slab in our DFT code, 3 runs (8 to 22 atoms): 9 to 151 s each on 16 vCPUs (AMD EPYC, Intel Xeon).", "r²SCAN+rVV10 single point of a slab, with spin, in our DFT code, 3 runs (14 to 22 atoms): 68 to 165 s each on 8 vCPUs (AMD EPYC).", "r²SCAN+rVV10 single point of a slab in our DFT code, 2 runs (8 atoms): 13 to 14 s each on 8 vCPUs (AMD EPYC).", "r²SCAN+rVV10 relaxation of a slab in our DFT code, 2 runs (8 to 22 atoms): 26 to 171 s each on 8 vCPUs (AMD EPYC).", "search of a film's placings with the learned potential PET-MAD and D3 (22 atoms): 43 s on 16 vCPUs (Intel Xeon)."]}